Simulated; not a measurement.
{"formula": "Sr3Al2P4", "space_group": "C2/c", "property": "point defect", "of": {"defect": "Co on Al's site"}, "method": {"name": "r²SCAN supercell at one k-point, searched from several starting structures in PBEsol, corrected for its size, and set against HSE06's band edges", "program": "VASP 6.6.1, with our DFT code for the band edges and the permittivity, and pydefect 0.10.1 for the correction", "known_error": "Twenty-nine levels of Ti to Cu, nearly all in tetrahedral semiconductors, were 0.2 eV from measured ones on average, but both in gaps of over 3.5 eV were 0.8 too high; formation energies were 0.5 eV off for Schottky and Frenkel pairs, nearly all in halides, and a like calculation of neutral oxygen vacancies was 0.8 eV off."}, "notes": ["Charges from +4 to −4 were calculated, in a supercell of 54 atoms whose images lie 10.2 Å apart. There, at one mean-value k-point, away from Γ, VASP relaxed 48 defect structures with PBEsol, and then, with r²SCAN, the best at each charge that the defect held. A relaxation stops, often at its first step in the second functional, once it is predicted to gain under 4 meV more in the first or 8 meV in the second, and that gain is counted. One that runs out of steps may have up to 50 meV left. The size correction (after Kumagai and Oba) uses a static permittivity of 13.3 to 17.2 by axis.", "The remaining notes are on the crystal's structure and ground state.", "The gap in r²SCAN is typically 20 to 30% too narrow, by our tests."], "caution": "Some of these results are doubtful; see the notes after them.", "values": {"host_band_gap_eV": 1.98, "stable_charges": [1, 0, -1, -2], "transition_levels": [{"charges": "+1/0", "above_valence_band_eV": 0.25, "below_conduction_band_eV": 1.73}, {"charges": "0/-1", "above_valence_band_eV": 0.56, "below_conduction_band_eV": 1.42}, {"charges": "-1/-2", "above_valence_band_eV": 1.7, "below_conduction_band_eV": 0.28}], "formation_energy_with_fermi_level_at_valence_band_top_eV": {"+3": 1.62, "+2": 1.19, "+1": 1.18, "0": 1.43, "-1": 1.99, "-2": 3.69, "-3": 6.21}, "formation_energy_with_fermi_level_in_mid_gap_eV": 1.0, "growth_for_these_energies": {"favours_the_defect": "most", "chemical_potentials_from_elements_at_0_K_eV": {"Co": -0.55, "Al": -1.3}, "in_equilibrium_with": ["solid SrP from the Materials Project", "solid SrCo₂P₂ from the Materials Project"]}, "unpaired_electrons": {"+1": null, "0": null, "-1": 3, "-2": 2}, "capture_of_a_carrier": {"charge_before": 0, "captures": "electron", "zero_phonon_line_eV": 1.42, "relaxation_energy_eV": 0.35, "mean_phonon_energy_meV": 29, "huang_rhys_factor": 12.0, "classical_barrier_to_nonradiative_capture_eV": 0.83, "emission_peak_if_radiative_eV": 1.07, "emission_width_at_300_K_eV": 0.33}}, "structure": {"cell": {"a": 13.199, "b": 10.184, "c": 6.682, "beta": 91.21}, "sites": [["Sr", "4e", 0, 0.0983, 0.25], ["Sr", "8f", 0.1226, 0.3692, 0.5427], ["Al", "8f", 0.2051, 0.1231, 0.9197], ["P", "8f", 0.1186, 0.3225, 0.0237], ["P", "8f", 0.1608, 0.0789, 0.5789]], "relaxed_in": "r²SCAN", "starting_structure": "a calculated one from the Materials Project"}, "ground_state": {"method": "r²SCAN", "program": "our DFT code", "energy_above_hull_meV_per_atom": 0, "magnetic_order": "none"}, "notes_on_the_results": {"notes": ["Aligned by the mean electrostatic potential, HSE06's valence-band top lies 0.28 eV below r²SCAN's, and its conduction-band bottom 0.07 eV above r²SCAN's, whose gap is 1.62 eV with the supercell's settings. Unless it is said below, a deep level stays put while those edges move, so its depth changes by that edge's shift.", "At a charge of 0, with two unpaired electrons and 89% of the atoms' spin on one Co, it has 4 P at 2.29 to 2.43 Å, where Al had 4 P at 2.38 to 2.44 Å. At a charge of −1, with three unpaired electrons and 89% of the atoms' spin on one Co, it has 4 P at 2.35 to 2.48 Å, where Al had 4 P at 2.38 to 2.44 Å. At a charge of +1, with three unpaired electrons and 80% of the atoms' spin on one Co, it has 4 P at 2.26 to 2.33 Å, where Al had 4 P at 2.38 to 2.44 Å. At a charge of −2, with two unpaired electrons and 97% of the atoms' spin on one Co, it has 4 P at 2.40 to 2.54 Å and 1 Al at 2.84 Å, where Al had 4 P at 2.38 to 2.44 Å and 1 Al at 3.03 Å.", "At a charge of 0 the defect can capture an electron from the conduction-band bottom, which frees 1.42 eV. The atoms then move, by 3.0 amu^½ Å in mass-weighted distance, and give 0.35 eV to phonons, so the emission peaks at 1.07 eV. Of that relaxation, 0.12 eV is the correction for the cell's size, mostly for the ions' polarisation beyond it. The motion and its forces are only those within the cell. By the forces that set off that motion, the phonons' mean energy is 29 meV, and so the Huang–Rhys factor is 12. That makes the band 0.24 eV wide at half its height in the cold, and 0.33 eV at 300 K. The two states' parabolas cross 0.83 eV up, which is the classical barrier to capture without light. Any error in HSE06's gap passes into these energies. Stiff modes rule the phonons' mean energy, so the Huang–Rhys factor is a lower bound. This isn't the light of a transition within Co's own d or f shells, which wasn't calculated. In our tests in GaN, this method's emission peaks were 0.15 to 0.9 eV too low.", "Where Co has a partly filled d or f shell, its levels are less sure, since r²SCAN misplaces such a shell. The spin isn't settled, since with one unpaired electron the charge of +1 lies only about 0.02 eV higher than with three; and with four unpaired electrons the charge of 0 lies only about 0.03 eV higher than with two. That near the conduction-band bottom, and at so high a charge, (−1/−2) may not lie in the gap at all, given the error of the correction for the cell's size.", "With the Fermi level at the valence-band top, the formation energy is 2.51 eV at a charge of +4 and 9.07 eV at −4. By these runs those charges are never stable, and in a larger cell the defect may not keep them.", "With the Fermi level less than 0.13 eV below the conduction-band bottom its energy is below zero, so it would form until it had pushed the Fermi level back.", "At a charge of +3 and +2, where it isn't stable, the last carriers may be the band's own, which only so small a cell holds near the defect. The level (+1/0) lies inside r²SCAN's own valence band, and would leave the gap if it moved with that edge to HSE06's. An electron that might trap itself beside it wasn't sought. Only the nearest neighbours are listed, so longer bonds may be left out.", "The remaining notes are on the crystal's structure and ground state.", "Learned potentials relaxed some other structures of this formula and put them higher, and DFT didn't calculate them, so one may still be lower."]}, "run_times": {"this_property": ["Our DFT code, r²SCAN single point (18 atoms, 24 k-points): 9 s on 4 vCPUs (AMD EPYC).", "Our DFT code, HSE06 single point (18 atoms, 36 k-points): 84 s on 32 vCPUs (AMD EPYC).", "Our DFT code, r²SCAN single point with band energies (18 atoms, 50 k-points, bands at 4 k-points): 13 s on 4 vCPUs (AMD EPYC).", "Our DFT code, r²SCAN DFPT Γ-point phonons, permittivity and Born charges with their ground state (18 atoms, 32 k-points, further k-points of its own for the field's response): 81 s on 16 vCPUs (AMD EPYC).", "pydefect, finite-size charge corrections, 60 runs: 2 to 3 s each on 4 vCPUs (AMD EPYC), summing to 2.6 min.", "Its runs, timed or not, include those on the perfect crystal, and any on an element, but not those behind its hull of competing phases."]}}